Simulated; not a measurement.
{"film": "amorphous In–Ga–Zn oxide (In:Ga:Zn = 3:1:1)", "defect": "an oxygen vacancy", "method": "Plane-wave PAW DFT in VASP 6.6.1, with the potentials In_d, Ga_d_GW, Zn, O and H, at 450 eV, in a periodic amorphous cell of about 72 metal atoms, made self-consistent at the one k-point (¼, ¼, ¼). Each run begins with a rough one in PBEsol, which in a charged cell gives a BRMIX warning, as it starts from neutral atoms. Every run is a single point at a structure that r²SCAN relaxed in our DFT code, in a cell that a learned potential had quenched. A defect's structure is a minimum from a search about one site. It needn't be the lowest there, nor its charge the stable one. The cell has one defect for about 100 O, and a uniform background cancels any charge. Its O are matched to the perfect film's by the least movement, which also names any vacant site, and a distance from the defect is from the nearest of that site and its H. r²SCAN and LAK are meta-GGAs, and HSE06 is a screened hybrid. A quadrupole coupling, as NMR sees it, is C_Q = eQV_zz/h, where V_zz is the largest principal value in size of the electric field gradient at the nucleus, with the atoms at rest and no spin. η is that tensor's asymmetry, from 0 to 1, and near 1 the sign of C_Q means little. Q is 2.85783 for ²H, −25.58 for ¹⁷O, 772 for ¹¹⁵In, 107 for ⁷¹Ga and 122 for ⁶⁷Zn, in mb (Pyykkö, Mol. Phys. 116, 1328, 2018), the last good to 8%. The cores are frozen, so their polarisation is left out. The atoms described are any H, any hydroxyl's O, the nearest metal to any H on metal and, where electrons are trapped, the nearby metal or pair of metals whose spheres gain most s electrons in r²SCAN. Beside an H, those must also match the metals that hold the electrons in our DFT code. If that leaves no O or no metal, the most changed one is added, which is that within 4 Å whose 1s level the defect moves most, up or down. In, Ga and Zn count as bonded to O within 2.65, 2.35 and 2.5 Å, and to H within 2.45, 2.2 and 2.25, and H to O within 1.3.", "film's_making": "The film is modelled by 8 cubic, periodic and stoichiometric cells of 168 atoms, with no surface and no hydrogen of their own. A learned potential cooled each from a melt, at 10 K/ps from 1,900 to 700 K, at no pressure. r²SCAN relaxed the cells to zero pressure, though a cube keeps a shear stress of about 1 GPa, and aged them: it put a vacancy (neutral, and +2) or a proton at each O, or a hydride beside each metal atom, relaxed, undid that and relaxed again, and kept any form that was over 0.04 eV lower with no O–O or metal–metal bond. A wider search can still find lower ones. A sputtered or ALD film isn't made so, and its structure may differ.", "known_errors": "Against PySCF's r²SCAN with all electrons in 11 small molecules, the gradients at In, Ga and Zn were on average 10 to 12% too small with the usual potentials, and 2 to 4% with semicore ones, which free the next s and p shells. With either they were about 4% too small at O, and 3% too large at H. In four cells of amorphous InGaZnO₄, semicore potentials raised In's by 10%, Ga's by 9% and Zn's by 4%. No value here is corrected for that. In five defects' cells with the usual potentials, a cutoff of 600 eV or four k-points moved an element's in r²SCAN by under 1% on average. No larger cell was tried, and no second code has repeated a film.", "lab_check": "Against seven measured couplings of Zn, Ga and O in crystalline oxides and hydroxides, r²SCAN's median miss was 20%, which misses our bar of 15%, LAK's 20% and HSE06's 18%. r²SCAN's were 20 to 26% too small at three Ga, 43% at the one Zn, and up to 17% too large at three O. With semicore potentials, which we tried afterwards, its median miss was 18%. We found none at In or H, or in a film.", "series": "Quadrupole couplings: oxygen vacancies in amorphous In–Ga–Zn oxide (In:Ga:Zn = 3:1:1)", "cell": {"name": "cell 2, site 106", "atoms_with_no_defect": "In42 Ga14 Zn14 O98", "side_Å": 12.91, "film's_density_g/cm³": 6.27}, "charge": "0", "metals_about_the_vacant_site_in_the_perfect_film": "In3", "atoms_within_4_Å_of_the_defect_or_described_below,_by_their_numbers_in_this_cell,_xyz_in_Å": "the vacant site: 0.00 0.00 0.00; In 13: -1.33 -0.80 -0.61; In 29: 0.74 -0.86 1.40; In 33: 0.07 2.04 -0.90; O 153: -1.79 1.01 -1.69; O 164: -0.27 -1.52 -2.36; O 83: 1.28 1.16 -2.25; O 99: 2.73 -0.47 0.67; O 98: -0.77 2.71 0.84; O 110: 1.26 1.16 2.44; O 94: -3.02 0.29 0.36; O 71: -1.01 -0.95 2.77; O 163: 1.37 -2.83 0.51; O 162: 2.16 2.38 0.03; In 9: 2.97 0.60 -1.16; O 119: -1.93 -2.92 -0.03; Ga 53: 0.35 2.72 2.33; Zn 63: -1.77 -2.53 1.85; In 35: 1.24 -2.88 -1.99; O 86: 2.70 -1.20 -2.58", "about_this_form": ["In r²SCAN this form's highest filled level lies 0.3 to 0.7 eV under the conduction edge. "], "nuclei": [{"nucleus": "¹⁷O of atom 83", "is": "the most changed O within 4 Å", "neighbours_(and_how_many_O_each_metal_has)": "In at 2.01 Å (5 O), In at 2.07 Å (5 O), In at 2.08 Å (6 O)", "from_the_defect_Å": 2.83, "in_the_perfect_film": "In at 2.05 Å (6 O), In at 2.07 Å (5 O), In at 2.09 Å (6 O)", "moved_from_there_Å": 0.25, "in_the_perfect_film_in_r²SCAN": {"C_Q_MHz": 3.58, "η": 0.55}, "C_Q_MHz": {"r²SCAN": 4.51, "LAK": 4.08, "HSE06": 4.84}, "η": {"r²SCAN": 0.76, "LAK": 0.76, "HSE06": 0.74}}, {"nucleus": "¹¹⁵In of atom 13", "is": "a metal with a share of the trapped electrons", "neighbours": "O at 2.16, 2.17, 2.23 and 2.28 Å; nearest metal In at 2.88 Å", "from_the_defect_Å": 1.66, "in_the_perfect_film": "O at 2.06, 2.13, 2.15, 2.19, 2.20 and 2.31 Å; nearest metal Ga at 3.02 Å", "moved_from_there_Å": 0.44, "s_electrons_gained_in_r²SCAN": 0.12, "in_the_perfect_film_in_r²SCAN": {"C_Q_MHz": 83, "η": 0.63}, "C_Q_MHz": {"r²SCAN": 131, "LAK": 130, "HSE06": 138}, "η": {"r²SCAN": 0.47, "LAK": 0.65, "HSE06": 0.53}}, {"nucleus": "¹¹⁵In of atom 29", "is": "a metal with a share of the trapped electrons", "neighbours": "O at 2.16, 2.22, 2.25, 2.32 and 2.33 Å; nearest metal In at 2.88 Å", "from_the_defect_Å": 1.8, "in_the_perfect_film": "O at 2.03, 2.15, 2.18, 2.21, 2.22 and 2.29 Å; nearest metal Zn at 3.10 Å", "moved_from_there_Å": 0.24, "s_electrons_gained_in_r²SCAN": 0.09, "in_the_perfect_film_in_r²SCAN": {"C_Q_MHz": 193, "η": 0.28}, "C_Q_MHz": {"r²SCAN": 175, "LAK": 182, "HSE06": 188}, "η": {"r²SCAN": 0.81, "LAK": 0.72, "HSE06": 0.77}}], "other_atoms_within_4_Å": {"columns": "the atom (and its neighbours), its distance from the defect in Å, C_Q in MHz in the perfect film in r²SCAN, the same here in r²SCAN, LAK and HSE06, and η here in r²SCAN", "rows": ["In 33 (5 O, was 6 O) 2.23 269 -326 -325 -343 0.81", "O 153 (In3Ga) 2.66 2.02 2.58 2.39 2.69 0.48", "O 164 (In2Ga) 2.82 -3.51 3.90 3.60 4.08 0.74", "O 99 (In4) 2.85 2.94 1.86 1.82 2.05 0.52", "O 98 (In2Ga, was In2GaZn) 2.94 2.74 3.63 3.38 3.89 0.93", "O 110 (In3Ga) 2.98 -3.19 -2.62 -2.54 -2.68 0.12", "O 94 (InGa2) 3.05 3.75 3.61 3.37 3.75 0.65", "O 71 (In2Zn2) 3.10 -3.31 -3.09 -2.91 -3.27 0.96", "O 163 (In4) 3.18 1.31 1.75 1.65 1.79 0.16", "O 162 (In3Zn) 3.22 1.69 2.21 2.11 2.26 0.23", "In 9 (6 O) 3.24 181 207 206 218 0.47", "O 119 (In3Zn) 3.50 3.57 3.28 3.08 3.47 0.47", "Ga 53 (4 O) 3.59 -20.5 -17.8 -18.0 -18.6 0.44", "Zn 63 (4 O) 3.60 22.0 22.7 23.0 22.8 0.48", "In 35 (6 O) 3.72 -288 -276 -275 -292 0.29", "O 86 (In4) 3.93 2.40 2.59 2.52 2.63 0.39"]}, "run_times": ["r²SCAN ground state, with core levels and field gradients, in VASP, 2 runs (167 to 168 atoms): 664 to 946 s each on 16 vCPUs (AMD EPYC).", "LAK ground state, with core levels and field gradients, in VASP (167 atoms): 816 s on 16 vCPUs (AMD EPYC).", "HSE06 ground state, with core levels and field gradients, in VASP (167 atoms): 4,042 s on 16 vCPUs (AMD EPYC)."]}